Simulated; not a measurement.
{"series": "Loss of an alkene from StBu in MMe2(StBu), in the gas", "what_changes": "the central atom, M", "about": "These values are gathered from the members' own records, and the series may have further members that aren't given here. A pair of members is compared in the methods that have both. The methods disagree on it if two put it in opposite orders, each by more than any stated margin, and it's otherwise too close to tell if one is within that margin. Signs are counted likewise. A percentage is null where the mean size is within the margin. Agreement between methods doesn't show that they're right.", "quantities": [{"quantity": "the reaction's enthalpy at 298 K, in kJ/mol", "methods_and_checks": ["Single points, in Gaussian bases, on PBE0-D3(BJ) structures, with shared vibrational and spin–orbit terms. CCSD(T) is in a triple-zeta basis, with MP2's correction to quadruple zeta. A member may never have been made. The check that follows covers only the members that are marked as within it. On 16 measured enthalpies of reductive elimination (of H2, CH4, SiH4 or a halogen, mostly from groups 13 and 14), ωB97M-V is off by a mean of 11 kJ/mol (3.7%), and passes the marks that were set beforehand."], "members": [{"member": "BMe2(StBu)", "ωB97M-V": 67.9, "PBE0-D3(BJ)": 76.0, "r²SCAN-D4": 68.6, "ωB97M(2)": 71.7, "CCSD(T)": 69.2}, {"member": "AlMe2(StBu)", "ωB97M-V": 62.9, "PBE0-D3(BJ)": 71.2, "r²SCAN-D4": 63.4, "ωB97M(2)": 66.4, "CCSD(T)": 63.8}, {"member": "GaMe2(StBu)", "ωB97M-V": 65.2, "PBE0-D3(BJ)": 73.0, "r²SCAN-D4": 65.6, "ωB97M(2)": 69.5, "CCSD(T)": 67.7}, {"member": "InMe2(StBu)", "ωB97M-V": 64.8, "PBE0-D3(BJ)": 72.2, "r²SCAN-D4": 64.2, "ωB97M(2)": 69.2, "CCSD(T)": 67.6}], "agreement": {"margin": 4.0, "all methods": {"on_each_member's_sign": {"agree": 4, "disagree": 0}, "on_each_pair's_order": {"agree": 1, "disagree": 0, "too_close_to_tell": 5}}, "PBE0-D3(BJ) against ωB97M-V": {"on_each_member's_sign": {"agree": 4, "disagree": 0}, "on_each_pair's_order": {"agree": 1, "disagree": 0, "too_close_to_tell": 5}, "mean_difference": 7.9, "mean_absolute_difference_as_percent_of_the_mean_size": 12.1, "mean_absolute_difference_in_changes_between_members_as_percent_of_their_mean_size": null}, "r²SCAN-D4 against ωB97M-V": {"on_each_member's_sign": {"agree": 4, "disagree": 0}, "on_each_pair's_order": {"agree": 1, "disagree": 0, "too_close_to_tell": 5}, "mean_difference": 0.25, "mean_absolute_difference_as_percent_of_the_mean_size": 0.8, "mean_absolute_difference_in_changes_between_members_as_percent_of_their_mean_size": null}, "ωB97M(2) against ωB97M-V": {"on_each_member's_sign": {"agree": 4, "disagree": 0}, "on_each_pair's_order": {"agree": 1, "disagree": 0, "too_close_to_tell": 5}, "mean_difference": 4.0, "mean_absolute_difference_as_percent_of_the_mean_size": 6.1, "mean_absolute_difference_in_changes_between_members_as_percent_of_their_mean_size": null}, "CCSD(T) against ωB97M-V": {"on_each_member's_sign": {"agree": 4, "disagree": 0}, "on_each_pair's_order": {"agree": 1, "disagree": 0, "too_close_to_tell": 5}, "mean_difference": 1.87, "mean_absolute_difference_as_percent_of_the_mean_size": 2.9, "mean_absolute_difference_in_changes_between_members_as_percent_of_their_mean_size": null}}}, {"quantity": "the saddle point's enthalpy over the separate reactants at 298 K, in kJ/mol", "methods_and_checks": ["Single points, in Gaussian bases, on PBE0-D3(BJ) structures, with shared vibrational and spin–orbit terms. CCSD(T) is in a triple-zeta basis, with MP2's correction to quadruple zeta. A member may never have been made. The check that follows covers only the members that are marked as within it. A check on 9 measured activation energies (of β-hydride elimination from alkyls of B, Al and Ga, and of the decay of SiH4, Si2H6 and GeH4) missed its marks, as only 5 gave a saddle in PBE0. With ωB97M-V added for such saddles, 9 of the same cases give one, and ωB97M-V is off by a mean of 10 kJ/mol (6.3%), and most on Si2H6, whose saddle lies under its products. Its changes between like molecules are 83% off, and too few are clear for a verdict."], "members": [{"member": "BMe2(StBu)", "ωB97M-V": 248.4, "PBE0-D3(BJ)": 226.4, "r²SCAN-D4": 204.1, "ωB97M(2)": 252.8, "CCSD(T)": 246.7}, {"member": "AlMe2(StBu)", "ωB97M-V": 235.9, "PBE0-D3(BJ)": 217.6, "r²SCAN-D4": 196.9, "ωB97M(2)": 241.7, "CCSD(T)": 240.5}, {"member": "GaMe2(StBu)", "ωB97M-V": 246.0, "PBE0-D3(BJ)": 225.5, "r²SCAN-D4": 203.7, "ωB97M(2)": 250.3, "CCSD(T)": 247.4}, {"member": "InMe2(StBu)", "ωB97M-V": 249.0, "PBE0-D3(BJ)": 228.3, "r²SCAN-D4": 205.2, "ωB97M(2)": 252.3, "CCSD(T)": 248.5}], "agreement": {"margin": 4.0, "all methods": {"on_each_member's_sign": {"agree": 4, "disagree": 0}, "on_each_pair's_order": {"agree": 3, "disagree": 0, "too_close_to_tell": 3}}, "PBE0-D3(BJ) against ωB97M-V": {"on_each_member's_sign": {"agree": 4, "disagree": 0}, "on_each_pair's_order": {"agree": 3, "disagree": 0, "too_close_to_tell": 3}, "mean_difference": -20.4, "mean_absolute_difference_as_percent_of_the_mean_size": 8.3, "mean_absolute_difference_in_changes_between_members_as_percent_of_their_mean_size": 27.1}, "r²SCAN-D4 against ωB97M-V": {"on_each_member's_sign": {"agree": 4, "disagree": 0}, "on_each_pair's_order": {"agree": 3, "disagree": 0, "too_close_to_tell": 3}, "mean_difference": -42.4, "mean_absolute_difference_as_percent_of_the_mean_size": 17.3, "mean_absolute_difference_in_changes_between_members_as_percent_of_their_mean_size": 41.7}, "ωB97M(2) against ωB97M-V": {"on_each_member's_sign": {"agree": 4, "disagree": 0}, "on_each_pair's_order": {"agree": 3, "disagree": 0, "too_close_to_tell": 3}, "mean_difference": 4.45, "mean_absolute_difference_as_percent_of_the_mean_size": 1.8, "mean_absolute_difference_in_changes_between_members_as_percent_of_their_mean_size": 18.2}, "CCSD(T) against ωB97M-V": {"on_each_member's_sign": {"agree": 4, "disagree": 0}, "on_each_pair's_order": {"agree": 3, "disagree": 0, "too_close_to_tell": 3}, "mean_difference": 0.95, "mean_absolute_difference_as_percent_of_the_mean_size": 0.8, "mean_absolute_difference_in_changes_between_members_as_percent_of_their_mean_size": 49.9}}}]}